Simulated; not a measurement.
{"formula": "Ti3Ni2Ga3", "space_group": "P-62m", "property": "optical response and colour of a metal", "method": {"name": "r²SCAN", "program": "dft", "known_error": "In our tests on 21 metals, its reflectance near 633 nm missed the measured one by 4 percentage points in the median, but by 19 to 28 in copper, TiN and AuAl₂, and in an earlier test by 38 in VN."}, "notes": ["The spectrum is that of independent particles, without local fields or spin–orbit coupling. The free electrons' damping isn't calculated, but taken as 0.1 eV. The transitions between bands are smeared by 0.1 eV, and their lifetimes, which would smooth peaks and dips, are left out.", "A reflectance is a flat surface's at normal incidence, and the colour is that of its mirror reflection in daylight. They and ε are means over polarisations. The film is free-standing and has that mean ε, and the sunlight is AM1.5G. The sphere is far smaller than the wavelength, and a value for a range is a mean over photon energy. The dip is the lowest clear local minimum from 390 to 750 nm, and its place is only rough.", "The lowest plasmon is taken as the first energy at which ε₁ rises through zero with an ε₂ under 2, or under 5 if that zero is sharp. The strongest peak of energy loss can lie far higher. Over 8 eV ε₁ often grazes zero, so the plasmon can be many eV wide, and another zero could have counted. Its energy hasn't been tested against measurement."], "values": {"unscreened_plasma_energy_of_free_electrons_eV": 2.93, "least_unscreened_plasma_energy_over_polarisations_eV": 2.14, "polarisation_of_plasmon_and_onset": "along c", "lowest_plasmon_eV": 15.62, "interband_onset_eV": null, "reflectance_percent": {"450 nm": 55, "550 nm": 56, "633 nm": 57, "650 nm": 56}, "permittivity_at_633_nm": {"ε1": 1.7, "ε2": 27}, "dip_in_reflectance": {"wavelength_nm": 400, "reflectance_percent": 46}, "interband_ε2": {"0.5 eV": 59, "0.75 eV": 32, "1 eV": 39, "1.25 eV": 49, "1.5 eV": 34, "2 eV": 27, "3 eV": 14, "5 eV": 12}, "colour_CIELAB": {"L*": 80, "a*": 2, "b*": 2, "C*": 3}, "sunlight_absorbed_by_an_opaque_piece_percent": 41, "daylight_through_a_10_nm_film_percent": 20, "width_of_hyperbolic_range_eV": 0.0, "absorption_of_a_small_sphere_in_water_um2_per_um3": {"400 to 700 nm": 13, "700 to 1350 nm": 3.8}, "mean_interband_ε2_from_800_to_2500_nm": 41}, "structure": {"cell": {"a": 6.602, "c": 3.052}, "sites": [["Ti", "3f", 0.413, 0, 0], ["Ni", "2d", "1/3", "2/3", 0.5], ["Ga", "3g", 0.7631, 0, 0.5]], "relaxed_in": "r²SCAN", "starting_structure": "a calculated one from the Alexandria database"}, "ground_state": {"method": "r²SCAN", "program": "dft", "energy_above_hull_meV_per_atom": 53, "magnetic_order": "none"}, "notes_on_the_results": {"notes": ["The free electrons' plasma energy is 2.93 eV (2.1 across c and 4.1 along c). The plasmon is given for light polarised along c, where the crystal conducts best. That polarisation's ε₁ first rises through zero at 0.72 eV, but with an ε₂ of 36 that is too damped to count as a plasmon. The lowest zero that is sharp, or has little loss, is the plasmon at 15.62 eV.", "Up to 8 eV, the mean ε₂ of the transitions between bands has a local peak of 49 at 1.2 eV. For light polarised along c, the ε₂ of the transitions between bands is already over 1 at 0.3 eV, the lowest energy that is looked at, so no onset is given. A clear window, in which it stays under 1 just above the plasmon, is looked for only where the plasmon lies under 5 eV.", "At 633 nm, depending on the polarisation, it reflects 59% across c and 52% along c, a contrast of 8 points by the unrounded values.", "Between 0.5 and 5 eV, a small sphere of it in water absorbs with its most prominent peak at 3.04 eV, where its cross-section for each volume is 24 μm² per μm³ and ε is −1.7 + 11i for the polarisation that absorbs most. By 5 eV that cross-section has risen further, to 44. The sphere's plasmon needs ε₁ near −3.5 and a small ε₂.", "From 2.01 eV to 3.09 eV, ε₁ is negative for one polarisation and positive for another, and that is the widest of several such stretches. But to count as hyperbolic it has to be larger in size than ε₂ in both, and no such range is 0.05 eV wide. Within that stretch it comes nearest at 2.27 eV, where ε is −5.7 + 21i across c and 4.8 + 17i along c."]}, "run_times": {"this_property": ["r²SCAN single point with independent-particle optics (8 atoms, 686 k-points, 118 bands, k·p interpolation between the k-points): 90 s on 4 vCPUs (AMD EPYC)."]}}